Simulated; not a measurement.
{"formula": "AgRhF4", "space_group": "Cmmm", "property": "refractive index and optical absorption", "method": {"name": "r²SCAN by independent particles, moved to HSE06's gap, without excitons, local fields, phonons or spin–orbit coupling", "program": "dft"}, "notes": ["If this gap lies between the filled and the empty d levels of Rh, excitations within that shell can absorb light far below it.", "The onsets share the error of HSE06's gap. In our tests on 13 compounds of Ru, Rh or Os without moments, to which it gave under 2.3 eV, HSE06's gap was always wider than the measured one, by 0.35 eV on average.", "Coordinates of k are in the reciprocal axes of the conventional cell.", "The remaining notes are on the crystal's structure and ground state.", "r²SCAN puts Cu's and Ag's filled d levels too high, so such a compound's gap is typically 1 to 2 eV too narrow, and can close."], "caution": "Some of these results are doubtful; see the notes after them.", "structure": {"cell": {"a": 7.465, "b": 7.607, "c": 3.11}, "sites": [["Ag", "2a", 0, 0, 0], ["Rh", "2c", 0.5, 0, 0.5], ["F", "4h", 0.2357, 0, 0.5], ["F", "4i", 0, 0.3319, 0]], "relaxed_in": "r²SCAN", "starting_structure": "a calculated one, made by putting other elements into a structure from the Materials Project or the Crystallography Open Database and relaxing it with the learned potential PET-OMat"}, "values": {"refractive_index_at_long_wavelengths": 1.86, "electronic_permittivity": 3.46, "refractive_index_at_589_nm": 1.96, "refractive_index_at_589_nm_by_polarisation": {"along a": 2.08, "along b": 1.9, "along c": 1.88}, "birefringence_at_long_wavelengths": 0.168, "birefringence_at_589_nm": 0.2, "abbe_number": 9.7, "onset_of_direct_absorption_at_1_per_μm_eV": 3.0, "onset_above_band_gap_eV": 0.24, "onset_of_direct_absorption_at_10_per_μm_eV": 3.53, "direct_absorption_at_589_nm_per_μm": 0, "efficiency_of_an_ideal_solar_cell_0.5_μm_thick_by_direct_absorption_percent": 4.5}, "ground_state": {"method": "r²SCAN", "program": "dft", "energy_above_hull_meV_per_atom": 54, "magnetic_order": "none"}, "notes_on_the_results": {"notes": ["The shift to HSE06's gap, of 1.49 eV, is probably set by d or f levels. It would then be false for the other transitions, and this spectrum far from the real one.", "Every transition is moved up by 1.49 eV, which makes the least direct gap 2.77 eV, as in HSE06. That is also its band gap, to within 0.02 eV.", "The transition across r²SCAN's least direct gap, at the zone-boundary point k = (0, 1, 0), is forbidden or nearly so: its Kane energy 2|p|²/m is under 0.01 eV. No transition at that point up to 3.0 eV higher has a mean Kane energy of 1 eV.", "Some polarisation reaches 1 per μm at 2.98 eV, and at 3.22 eV all of them do, a spread of 0.24 eV. By axis, it is first reached at 3.03 eV along a, 2.98 eV along b and 3.22 eV along c.", "Up to 10 eV, the mean ε₂, smoothed by 0.1 eV, has peaks of 4.2 at 4.5 eV, 4.6 at 8.3 eV and 6.3 at 9.1 eV.", "Sunlight (AM1.5G) offers 3.5 mA/cm² above the band gap of 2.75 eV, of which a film 500 nm thick on a mirror, with no reflection at its front, absorbs 2.0. With only the radiative loss of a perfect absorber with that gap, a film's efficiency would be 4.5%. That is as uncertain as the absorption near the edge.", "The shift exceeds the gap that it corrects, so the strength of the absorption near the edge is uncertain.", "The remaining notes are on the crystal's structure and ground state.", "Another structure of this formula, one built by analogy with a form of LiCoF₄, in space group P2_1/c, lies 49 meV per atom below the crystal."], "on_the_method": {"known_error": "In our test on pyrite, in which so large a shift was set by d levels, this method put the edge of absorption over 1 eV too high."}}, "run_times": {"this_property": ["HSE06 single point with band energies (6 atoms, 225 k-points, bands at 8 k-points): 14 s on 16 vCPUs (Intel Xeon).", "r²SCAN single point with independent-particle optics (6 atoms, 180 k-points, 45-point k-mesh for the optics, 57 bands, k·p interpolation between the k-points): 20 s on 4 vCPUs (AMD EPYC).", "r²SCAN single point with independent-particle optics (6 atoms, 180 k-points, 1 k-point for the optics, 14 empty bands): 6 s on 4 vCPUs (AMD EPYC).", "Together these used 5.5 vCPU-minutes."]}}